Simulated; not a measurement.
{"material": "amorphous Sb₃₅Se₆₅", "family": "infrared chalcogenide glasses", "design": {"base": "Se", "second": "Sb", "second_percent": 35, "third": null, "third_percent": 0, "fourth": null, "fourth_percent": 0}, "nominal_atomic_percent": {"Sb": 35.0, "Se": 65.0}, "method": "A learned potential (a NEP) made 4 melts of about 99 atoms at 1400 K. The DFT code then cooled them on r²SCAN+rVV10's own forces, from 1200 to 300 K at 14 K/ps under 0.3 GPa, at Γ, with large-core PAW datasets, a cutoff of 300 eV, a smearing of 0.15 eV, steps of 10 fs and a loose convergence of the electrons. It then relaxed the atoms and the volume at 0 K, with its usual datasets. The load was chosen to bring six trial glasses near their measured densities when a learned potential cooled them. So fast a quench leaves more disorder than a real glass has, and the composition may really crystallise or unmix. The DFT code calculated the cells in r²SCAN+rVV10 at Γ, without spin. A cell counts as relaxed if no force is over 0.15 eV/Å. A learned potential proposes how the ions follow a strain or a field, and directions in which it slides are pinned. That can leave one cell's modulus a fifth too high. The moduli are Voigt's averages, an upper bound. Neighbours are counted within 0.4 Å of the sum of their covalent radii but not across four-membered rings, and their means are over the atoms. The mean bond length averages each kind of bond's median. The formation energy is from the elements' crystals, in the same build and at the same cutoff but on their own k-meshes, with no correction. The electrons' responses are plain r²SCAN's. ε∞ and the Born charges are by perturbation theory, on a shifted 2×2×2 mesh. The spectrum is the DFT code's, of independent electrons on a 2×2×2 mesh, with the empty bands raised by HSE06's shift. Tauc's line is fitted where α is 100,000 to 400,000 per cm. The index is at 1550 nm, from that spectrum alone. The index leaves out the defects' absorption, below the Tauc gap or under 0.25 eV in r²SCAN. From that cut up to the foot of the range of Tauc's fit, or to 0.2 eV above the cut if that is higher, ε₂ is capped by a curve of Tauc's form, (1 − cut/E)², which is scaled to meet the spectrum there, so that ε₂ falls to zero with no step. That shape is a choice. The index's standard error holds the cut and the cap still. A nearly gapless cell's index can be a fifth from the others'. In plain r²SCAN the mean gap of the cells is 1.25 eV at Γ, but 1.16 eV on the spectrum's mesh, so a gap at Γ can overstate a cell's band gap.", "check_against_measurements": "None of these values has been checked against measurements.", "density_g_per_cm3": {"mean": 5.028, "standard_error": 0.041, "cells": 4}, "youngs_modulus_gpa": null, "refractive_index": {"mean": 3.085, "standard_error": 0.04, "cells": 4}, "static_dielectric_constant": {"mean": 20.52, "standard_error": 1.181, "cells": 4}, "tauc_gap_ev": {"mean": 1.497, "standard_error": 0.046, "cells": 4}, "mean_coordination": {"mean": 2.405, "standard_error": 0.014, "cells": 4}, "mean_bond_length_angstrom": {"mean": 2.598, "standard_error": 0.002, "cells": 4}, "formation_energy_ev_per_atom": {"mean": -0.155, "standard_error": 0.001, "cells": 4}, "reuss_lower_bound_on_youngs_modulus_gpa": null, "neighbours": {"Sb": {"Se": {"number": 3.072, "median_distance_angstrom": 2.626}}, "Se": {"Sb": {"number": 1.65, "median_distance_angstrom": 2.626}, "Se": {"number": 0.397, "median_distance_angstrom": 2.367}}}, "spectrum": {"note": "Near and below the gap it includes the defect states that so fast a quench leaves. There one cell's transition can dominate, and so coarse a mesh can exaggerate it.", "photon_energy_ev": [0.5, 1.0, 1.5, 2.0, 2.5, 3.0, 3.5, 4.0, 4.5], "epsilon_2": [0.0, 0.0, 0.205, 2.881, 7.515, 11.126, 12.707, 12.795, 11.822]}, "each_cells_hse06_gap_between_levels_at_gamma_ev": [1.804, 1.466, 1.645, 1.743], "hse06_shift_of_the_spectrum_ev": 0.423, "each_cells_refractive_index": [3.103, 3.182, 3.065, 2.989], "notes_on_the_results": {"why_null": "Values of youngs_modulus_gpa and reuss_lower_bound_on_youngs_modulus_gpa that aren't known to be sound are left out.", "remarks": ["HSE06's highest filled and lowest empty levels at Γ may be a defect's.", "HSE06's shift is how much further apart it puts the six levels on each side of the gap, on average, than r²SCAN does.", "Tauc's line is fitted to the cells' mean r²SCAN spectrum of independent electrons, raised by HSE06's shift, where α is 100,000 to 400,000 cm⁻¹.", "The cells that have a spectrum have a mean density of 5.028 g/cm³.", "The index depends on the place and the shape of its cut. With a linear ramp from 0.2 eV below the cut to 0.2 eV above it, in place of the cap, it would be 3.088."]}, "run_times": ["melt and quench on a learned NEP in LAMMPS, and an anneal on PET-MAD-S 1.6, of which only 4 hot melts are used here, 6 runs (97 to 102 atoms): 895 to 1,248 s each on 4 vCPUs (AMD EPYC).", "r²SCAN+rVV10 dynamics in the DFT code, for one of a quench's four stages, 16 runs (97 to 102 atoms): 2,012 to 8,867 s each on 16 vCPUs (AMD EPYC, Intel Xeon).", "r²SCAN+rVV10 relaxation, 4 runs (97 to 102 atoms): 119 to 340 s each on 8 vCPUs (Intel Xeon).", "r²SCAN+rVV10 elastic constants in the DFT code, with the ions' moves proposed by the learned potential PET-MAD-S 1.6, 4 runs (97 to 102 atoms): 197 to 415 s each on 16 vCPUs (AMD EPYC, Intel Xeon).", "r²SCAN optical spectrum and HSE06 levels in the DFT code, 4 runs (97 to 102 atoms): 212 to 313 s each on 16 vCPUs (AMD EPYC, Intel Xeon).", "r²SCAN response to a field in the DFT code, 4 runs (97 to 102 atoms): 443 to 1,231 s each on 16 vCPUs (AMD EPYC, Intel Xeon).", "r²SCAN+rVV10 force constants in the DFT code, along moves proposed by the learned potential PET-MAD-S 1.6, 4 runs (97 to 102 atoms): 129 to 328 s each on 16 vCPUs (AMD EPYC, Intel Xeon)."]}